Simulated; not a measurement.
{"material": "amorphous GeS₂", "nominal_atomic_percent": {"Ge": 33.33, "S": 66.67}, "how_its_cells_were_made": "A learned potential (a NEP) cooled 6 melts of about 99 atoms (starting temperature 1200 K) at 0.7 K/ps, under 0.3 GPa, and another, PET-MAD, annealed them. VASP, in r²SCAN+rVV10 without spin, then relaxed each glass's atoms and volume at 0 K. The melts were cooled under a load, which was chosen to bring six trial glasses near their measured densities. So fast a quench leaves more disorder than a real glass has, and the composition may really crystallise or unmix.", "cell": "Number 5 of 6. One cell's values scatter about the glass's.", "atoms_in_the_cell": {"Ge": 33, "S": 66}, "structure": {"method": "A learned potential's quench, last relaxed in r²SCAN+rVV10 by our DFT code.", "cubic_cell_side_angstrom": 14.358, "positions_angstrom": {"Ge": [[13.37, 6.21, 0.26], [12.26, 2.29, 4.55], [8.52, 8.47, 5.44], [6.24, 7.4, 9.99], [0.39, 11.84, 13.71], [9.41, 0.56, 4.78], [14.25, 8.61, 7.21], [11.83, 14.3, 7.03], [8.35, 6.47, 0.24], [7.14, 6.36, 2.83], [11.35, 8.29, 14.31], [0.7, 10.17, 4.06], [8.61, 1.03, 10.1], [5.9, 12.43, 11.43], [2.45, 2.05, 8.14], [6.78, 3.57, 0.94], [3.41, 10.23, 6.85], [7.92, 4.04, 9.26], [0.32, 3.59, 0.45], [2.8, 7.92, 9.27], [11.82, 11.88, 13.97], [8.53, 9.62, 8.16], [3.72, 3.81, 13.61], [5.8, 2.57, 7.71], [2.76, 11.1, 1.72], [3.86, 6.37, 12.17], [8.34, 0.4, 2.11], [11.88, 9.15, 4.81], [3.67, 12.76, 13.26], [4.56, 13.73, 8.19], [14.07, 2.44, 7.29], [11.8, 10.91, 8.06], [8.54, 13.64, 13.22]], "S": [[9.76, 7.25, 13.09], [7.29, 0.55, 4.07], [5.04, 2.34, 0.29], [10.01, 8.5, 3.79], [7.68, 10.39, 6.23], [6.91, 9.49, 9.67], [9.41, 7.74, 7.36], [9.13, 5.64, 2.17], [10.48, 10.3, 0.43], [8.0, 6.06, 10.18], [8.69, 2.43, 1.29], [10.13, 2.67, 5.06], [12.8, 12.85, 8.43], [7.98, 11.86, 12.02], [13.28, 7.99, 13.22], [8.23, 1.29, 12.4], [13.06, 9.98, 3.13], [5.58, 7.75, 12.08], [2.05, 7.35, 11.3], [3.61, 5.91, 14.33], [0.73, 10.52, 6.31], [7.36, 4.01, 7.08], [13.05, 9.28, 8.95], [9.66, 13.86, 6.73], [14.08, 1.88, 1.74], [4.62, 6.71, 8.65], [3.87, 3.58, 7.38], [5.09, 14.25, 12.43], [13.14, 11.2, 12.29], [9.74, 3.17, 9.99], [5.75, 0.61, 6.73], [1.38, 7.06, 7.72], [12.84, 0.15, 5.03], [12.99, 4.31, 13.53], [1.23, 0.94, 6.65], [1.87, 2.57, 13.59], [5.81, 4.59, 2.71], [1.55, 12.06, 3.33], [6.88, 7.87, 1.19], [0.85, 3.39, 8.95], [10.28, 14.0, 2.94], [11.88, 6.99, 1.69], [1.97, 8.46, 3.32], [2.94, 10.1, 9.12], [4.08, 12.74, 1.1], [11.31, 10.97, 5.91], [7.43, 13.27, 0.76], [10.76, 13.76, 13.48], [3.52, 12.54, 6.67], [6.26, 12.76, 9.26], [6.41, 2.44, 9.89], [1.61, 13.4, 12.72], [1.65, 10.13, 0.04], [13.44, 12.62, 0.96], [6.8, 7.17, 4.87], [13.59, 3.76, 5.55], [3.73, 9.41, 2.82], [12.24, 2.59, 2.35], [12.99, 7.48, 5.76], [3.38, 0.65, 9.61], [12.16, 1.79, 8.21], [7.3, 4.83, 13.53], [9.93, 10.94, 9.28], [4.4, 10.97, 12.19], [0.7, 5.51, 1.53], [4.16, 4.29, 11.45]]}}, "density": {"method": "The volume that VASP's r²SCAN+rVV10 gave after the learned potential's quench.", "known_error": "It was about 4% under the measured density in 32 chalcogenide glasses and films.", "g_per_cm3": 2.53}, "thermal_conductivity": {"method": "Calculated by the harmonic theory of Allen and Feldman, in r²SCAN+rVV10 without spin, by our plane-wave PAW DFT code. That relaxed the cell's atoms again at its volume, to 0.003 eV/Å, and found its force constants by perturbation theory, at 300 eV and Γ. They were interpolated to 4×4×4 wavevectors, with the long-ranged forces of the Born charges. A mode's diffusivity sums its couplings to the others by the heat flux, and we gave that sum's delta function a Gaussian's standard deviation of 0.63 meV, which is four spacings of the lower half of the modes. The modes have Bose–Einstein statistics, and the structure is frozen at every temperature. Anharmonicity, the long free paths of sound waves, any electrons' heat and a film's interfaces are left out.", "known_error": "It usually reads low, and it failed its check on changes. For about 35 chalcogenide glasses and films at room temperature, it gave a median of about 0.75 of the measured value, and 0.6 to 1.15 for eight in ten. Most bulk selenides read about 0.7, as did Ge₂Sb₂Te₅, the best-measured film, while one laboratory's films and two Te-rich glasses mostly read high. It followed the changes among bulk Ge–Ga–Se glasses, but among like tellurides it did worse than assuming none. Other temperatures are unchecked, and many such glasses soften or crystallise below 600 K.", "cautions": ["Some of these results are doubtful; see the notes after them."], "at_300_k_w_per_m_k": 0.209, "along_x_y_and_z_at_300_k_w_per_m_k": [0.258, 0.181, 0.188], "by_temperature_w_per_m_k": {"100 K": 0.163, "150 K": 0.184, "200 K": 0.197, "250 K": 0.204, "300 K": 0.209, "400 K": 0.214, "500 K": 0.217, "600 K": 0.219}, "notes_on_the_results": {"cautions": ["In this cell, some interpolated modes away from Γ are imaginary, and are left out."]}}, "dielectric_response": {"method": "Perturbation theory in r²SCAN+rVV10 by our DFT code, on one shifted k-point, with the ions' part from the harmonic modes at Γ. One soft mode can dominate that part in a cell.", "known_error": "These weren't checked against measurements, and defect levels in a quenched cell's gap can inflate them. In 99 chalcogenide cells the electronic constant was a median 6% above that of a method in VASP, and the static one 9%.", "electronic_dielectric_constant": 4.06, "static_dielectric_constant": 5.64, "mean_born_charges_e": {"Ge": 2.42, "S": -1.21}}, "run_times": ["r²SCAN+rVV10 relaxation, perturbation theory with a field and Allen–Feldman sums in our DFT code (99 atoms): 592 s on 16 vCPUs (AMD EPYC)."]}